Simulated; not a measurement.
{"formula": "MgO", "crystal": "MgO", "space_group": "Fm-3m", "property": "how much a point defect lowers the lattice thermal conductivity", "of": {"defect": "C between the atoms", "charge": 0, "unpaired_electrons": 2, "masses_amu": {"C": 12.0}, "1e20_per_cm3_as_percent_of_the_atoms": 0.092}, "series": ["Defects between the atoms in MgO, at a charge of 0, as scatterers of heat", "C between the atoms in MgO, at each charge, as a scatterer of heat", "C between the atoms in different crystals, at a charge of 0, as a scatterer of heat"], "method": {"programs": "VASP 6.6.1 for the forces, phono3py 4.13 for three-phonon scattering and the Boltzmann equation, FourPhonon 1.3 for four-phonon scattering, and our own scripts for the sum over the three lowest branches, isotope scattering (by Tamura's formula), relaxations, force constants and T-matrix", "steps": ["The defect's spin and starting structure were taken from a separate search of ours in VASP, among several structures.", "It was relaxed in r²SCAN in supercells of 64 and 216 sites, and from r²SCAN's structure in HSE06 and in PBEsol in 64, each at that method's own lattice constants, with its spin held. Since one k-point can distort a defect in the small supercell, r²SCAN relaxed it there with 4 symmetric ones, and the force that one alone then leaves was taken out of the other two methods' relaxations. Its distances and stretching constants are given for the large supercell in r²SCAN, and for the small one in the other two. ", "In each of those, force constants were calculated for the guest and its first neighbours, and for any far-moved or spin-bearing atoms and their neighbours, by moves of ±0.02 Å, with symmetry used for equivalent atoms. In r²SCAN's small supercell that was done for the nearest 18 atoms, out to about the second neighbours, and every method takes the outer ones' part from there. HSE06 and PBEsol take the change from the small supercell to the large one from r²SCAN. Further out, to about 8 Å, the change in the force constants comes from the defect's strain and the pure crystal's third-order constants.", "Each phonon's rate of scattering is the T-matrix's, which holds to all orders for one defect in an endless crystal (after Mingo and others, 2010). It's averaged over the defect's orientations, multiplied by the concentration, and added to the phonon's other rates. A rate that is given for a frequency is a weighted mean over the phonons within about 12% of it, each scaled to it as the fourth power (or within about 20% and as the square, for the pure crystal's). So near a sharp resonance it can be far from the rate at that very frequency. Mass and bonds interfere, so their separate parts don't add up to the whole. A resonance here is a frequency at which one scattering channel's phase shift rises through an odd multiple of π/2, where that channel scatters as strongly as it can. It may be sharp or very broad, and is counted only if the shift goes on by at least 0.1π before it falls back. The shifts are found with the crystal's spectrum smoothed over about 0.2% of its highest frequency, so a resonance that needs a sharper feature of that spectrum, such as a flat band's edge, isn't counted. In 200 tests on coarser grids of frequencies and wavevectors, 96% gave the same result within 3%. In the others the lowest resonance moved by up to 60%, or was found on only one grid.", "The pure crystal was relaxed in each method, at 0 K and with no thermal expansion. HSE06's was relaxed in r²SCAN with the hybrid's change in the forces and stress added, as found in a supercell of 64 atoms.", "Its harmonic force constants come from moving each atom by ±0.02 Å, in r²SCAN in a supercell of 216 atoms. HSE06's and PBEsol's are those, plus the method's own difference from r²SCAN in 64 atoms. Each supercell has one k-point, away from Γ, and a cutoff of 420 eV. The dipoles' long-range part has VASP's Born charges in PBEsol, and the electronic permittivity in r²SCAN from our DFT code. It's multiplied by 1.01 in HSE06 and 0.92 in PBEsol, as fitted to their distant force constants.", "Its third- and fourth-order constants were fitted to the forces in small, randomly shaken supercells, in r²SCAN and in PBEsol. HSE06 has no fit of its own. It takes r²SCAN's, with the third order multiplied by 0.98, the ratio of the two methods' cubic forces in one shaken supercell.", "The conductivity is the lattice's alone, with three-phonon, four-phonon and natural isotope scattering, and is a mean over directions unless one is named. Relaxation times were summed over a mesh of 29,791 wavevectors, except in the three lowest branches, which our own script summed over 6,000 distinct ones that crowd towards Γ. There the three- and four-phonon rates are interpolated, with the three-phonon ones near Γ calculated on meshes two and four times as fine. For longer waves than were calculated, both are taken to fall as the square of the frequency. What the full solution of the Boltzmann equation adds to the relaxation times' result was taken from a mesh of 9,261 wavevectors, and the tunnelling between branches was added."], "known_error": "This method missed our pass mark against measurements at 300 K. For 11 impurities that give few free carriers, r²SCAN's added thermal resistivity is typically off by a factor of 1.6, either way, where the mark was 1.5. The worst three are off by 2.5 to 3, and the conductivity itself typically by 22%. Of 21 pairs of their samples that differ clearly, 15 are in the right order. A twelfth impurity gave no result. No oxide or interstitial is in that check. The change in the force constants is cut off beyond the nearest atoms, in every method alike. Against r²SCAN's own forces for a frozen sound wave, on ten dopants, that put the bonds' part of the scattering off by about 10% in the middle of the acoustic band, and by a typical factor of 1.5 (2.7 at worst) at the lowest frequencies tested, either way. Against published calculations of 12 defects, r²SCAN's added resistivity is within 40% for nine. For three shallow dopants it's about two to four times smaller than theirs, which we haven't explained."}, "results": {"r²SCAN": {"mean_conductivity_at_300_K_W_per_m_K": {"pure": 50.4, "1e17 per cm³": 50.3, "1e18 per cm³": 50.1, "1e19 per cm³": 48.0, "1e20 per cm³": 35.7, "1e21 per cm³": 14.6}, "defects_per_cm3_that_lower_it_by": {"a tenth": 2.4e+19, "half": 2.9e+20}, "with_1e20_defects_per_cm3": {"fall_at_300_K_percent": 29, "added_thermal_resistivity_at_300_K_m_K_per_kW": 8.1, "conductivity_at_300_K_with_part_of_the_scattering_W_per_m_K": {"the change of the bonds alone, as if the guest had no mass": 35.4}, "other_conductivities_W_per_m_K": {"at 200 K": {"pure": 81.8, "with_defects": 49.1}, "at 400 K": {"pure": 36.0, "with_defects": 28.0}, "at 600 K": {"pure": 22.3, "with_defects": 19.0}, "with boundaries that limit free paths to 20 nm, at 300 K": {"pure": 19.7, "with_defects": 15.4}, "with boundaries that limit free paths to 100 nm, at 300 K": {"pure": 32.9, "with_defects": 23.4}, "with boundaries that limit free paths to 1000 nm, at 300 K": {"pure": 44.2, "with_defects": 30.6}}, "below_which_half_of_the_heat_is_carried_by_relaxation_times_at_300_K": {"frequency_THz": {"pure": 6.9}, "free_path_nm": {"pure": 33}}, "mean_scattering_rates_of_phonons_at_300_K_per_ns": {"2 THz": {"by_the_defects": 7.4, "by_their_bonds_alone": 7.0, "in_the_pure_crystal": 55}, "3 THz": {"by_the_defects": 54, "by_their_bonds_alone": 46, "in_the_pure_crystal": 140}, "4 THz": {"by_the_defects": 190, "by_their_bonds_alone": 150, "in_the_pure_crystal": 300}, "6 THz": {"by_the_defects": 180, "by_their_bonds_alone": 180, "in_the_pure_crystal": 330}, "8 THz": {"by_the_defects": 220, "by_their_bonds_alone": 220, "in_the_pure_crystal": 370}, "12 THz": {"by_the_defects": 210, "by_their_bonds_alone": 220, "in_the_pure_crystal": 540}}}, "lowest_resonance": {"frequency_THz": 5.1}, "the_guest's_neighbours": [{"to": "1 O", "distance_Å": 1.3, "stretching_constant_eV_per_Å2": 53.0}, {"to": "3 Mg", "distance_Å": 2.05, "stretching_constant_eV_per_Å2": 8.4}], "principal_stiffnesses_against_moving_that_atom_alone_eV_per_Å2": {"C": [11.5, 11.5, 61.3]}}, "HSE06": {"mean_conductivity_at_300_K_W_per_m_K": {"pure": 51.2, "1e17 per cm³": 51.2, "1e18 per cm³": 51.0, "1e19 per cm³": 48.9, "1e20 per cm³": 36.4, "1e21 per cm³": 15.0}, "defects_per_cm3_that_lower_it_by": {"a tenth": 2.4e+19, "half": 3e+20}, "with_1e20_defects_per_cm3": {"fall_at_300_K_percent": 29, "added_thermal_resistivity_at_300_K_m_K_per_kW": 7.9, "conductivity_at_300_K_with_part_of_the_scattering_W_per_m_K": {"the change of the bonds alone, as if the guest had no mass": 36.1}, "other_conductivities_W_per_m_K": {"at 200 K": {"pure": 83.3, "with_defects": 50.2}, "at 400 K": {"pure": 36.7, "with_defects": 28.5}, "at 600 K": {"pure": 22.6, "with_defects": 19.3}, "with boundaries that limit free paths to 20 nm, at 300 K": {"pure": 19.8, "with_defects": 15.5}, "with boundaries that limit free paths to 100 nm, at 300 K": {"pure": 33.2, "with_defects": 23.5}, "with boundaries that limit free paths to 1000 nm, at 300 K": {"pure": 44.8, "with_defects": 31.0}}, "below_which_half_of_the_heat_is_carried_by_relaxation_times_at_300_K": {"frequency_THz": {"pure": 6.8}, "free_path_nm": {"pure": 34}}, "mean_scattering_rates_of_phonons_at_300_K_per_ns": {"2 THz": {"by_the_defects": 6.8, "by_their_bonds_alone": 6.3, "in_the_pure_crystal": 53}, "3 THz": {"by_the_defects": 48, "by_their_bonds_alone": 41, "in_the_pure_crystal": 130}, "4 THz": {"by_the_defects": 170, "by_their_bonds_alone": 140, "in_the_pure_crystal": 290}, "6 THz": {"by_the_defects": 190, "by_their_bonds_alone": 190, "in_the_pure_crystal": 330}, "8 THz": {"by_the_defects": 220, "by_their_bonds_alone": 220, "in_the_pure_crystal": 370}, "12 THz": {"by_the_defects": 210, "by_their_bonds_alone": 220, "in_the_pure_crystal": 540}}}, "lowest_resonance": {"frequency_THz": 5.1}, "the_guest's_neighbours": [{"to": "1 O", "distance_Å": 1.28, "stretching_constant_eV_per_Å2": 58.0}, {"to": "3 Mg", "distance_Å": 2.04, "stretching_constant_eV_per_Å2": 8.7}], "principal_stiffnesses_against_moving_that_atom_alone_eV_per_Å2": {"C": [11.2, 11.2, 64.8]}}, "PBEsol": {"mean_conductivity_at_300_K_W_per_m_K": {"pure": 50.5, "1e17 per cm³": 50.5, "1e18 per cm³": 50.3, "1e19 per cm³": 48.0, "1e20 per cm³": 35.2, "1e21 per cm³": 13.9}, "defects_per_cm3_that_lower_it_by": {"a tenth": 2.2e+19, "half": 2.7e+20}, "with_1e20_defects_per_cm3": {"fall_at_300_K_percent": 30, "added_thermal_resistivity_at_300_K_m_K_per_kW": 8.7, "conductivity_at_300_K_with_part_of_the_scattering_W_per_m_K": {"the change of the bonds alone, as if the guest had no mass": 34.9}, "other_conductivities_W_per_m_K": {"at 200 K": {"pure": 81.1, "with_defects": 47.4}, "at 400 K": {"pure": 36.2, "with_defects": 27.7}, "at 600 K": {"pure": 22.3, "with_defects": 18.8}, "with boundaries that limit free paths to 20 nm, at 300 K": {"pure": 20.0, "with_defects": 15.5}, "with boundaries that limit free paths to 100 nm, at 300 K": {"pure": 33.5, "with_defects": 23.4}, "with boundaries that limit free paths to 1000 nm, at 300 K": {"pure": 44.8, "with_defects": 30.4}}, "below_which_half_of_the_heat_is_carried_by_relaxation_times_at_300_K": {"frequency_THz": {"pure": 6.9}, "free_path_nm": {"pure": 30}}, "mean_scattering_rates_of_phonons_at_300_K_per_ns": {"2 THz": {"by_the_defects": 8.8, "by_their_bonds_alone": 8.3, "in_the_pure_crystal": 55}, "3 THz": {"by_the_defects": 68, "by_their_bonds_alone": 57, "in_the_pure_crystal": 150}, "4 THz": {"by_the_defects": 230, "by_their_bonds_alone": 180, "in_the_pure_crystal": 290}, "6 THz": {"by_the_defects": 180, "by_their_bonds_alone": 180, "in_the_pure_crystal": 310}, "8 THz": {"by_the_defects": 190, "by_their_bonds_alone": 190, "in_the_pure_crystal": 350}, "12 THz": {"by_the_defects": 210, "by_their_bonds_alone": 220, "in_the_pure_crystal": 550}}}, "lowest_resonance": {"frequency_THz": 4.7}, "the_guest's_neighbours": [{"to": "1 O", "distance_Å": 1.3, "stretching_constant_eV_per_Å2": 52.3}, {"to": "3 Mg", "distance_Å": 2.05, "stretching_constant_eV_per_Å2": 8.3}], "principal_stiffnesses_against_moving_that_atom_alone_eV_per_Å2": {"C": [10.5, 10.5, 58.7]}}}, "agreement": "At 300 K, 1e20 of these defects per cm³ lower the mean conductivity by 29% in r²SCAN, 29% in HSE06 and 30% in PBEsol. So the methods agree closely on the added resistivity, whose largest value is 1.09 times the smallest. The lowest resonance is at 5.1 THz in r²SCAN, 5.1 THz in HSE06 and 4.7 THz in PBEsol.", "structure": {"host": {"cell_in_Å": {"r²SCAN": {"a": 4.193}, "HSE06": {"a": 4.197}, "PBEsol": {"a": 4.208}}, "sites_in_r²SCAN": [["Mg", "4a", 0.0, 0.0, 0.0], ["O", "4b", 0.5, 0.5, 0.5]], "starting_structure": "a measured one from the Crystallography Open Database"}, "the_guest's_place_in_r²SCAN_as_fractions_of_the_cell": [0.941, 0.941, 0.559], "nearby_atoms_in_r²SCAN_in_Å_from_the_guest_with_x_along_a_and_y_in_the_plane_of_a_and_b": [["C", 0.0, 0.0, 0.0], ["O", 0.75, 0.75, -0.75], ["Mg", 0.21, 0.21, 2.03], ["Mg", -2.03, 0.21, -0.21], ["Mg", 0.21, -2.03, -0.21], ["Mg", 0.25, 2.52, -0.25], ["Mg", 2.52, 0.25, -0.25], ["Mg", 0.25, 0.25, -2.53], ["O", -1.93, 0.23, 1.93], ["O", 0.23, -1.93, 1.93], ["O", -1.93, -1.93, -0.23], ["O", 0.25, 2.35, 1.85], ["O", -1.85, 2.35, -0.25], ["O", 2.35, 0.25, 1.85], ["O", -1.85, 0.25, -2.35], ["O", 2.35, -1.85, -0.25], ["O", 0.25, -1.85, -2.35], ["Mg", -1.87, -1.87, 1.87]]}, "notes": {"on all the methods": ["These values are for this defect alone, spread at random, with no clusters or precipitates. The higher concentrations may be far more than the crystal can dissolve.", "Scattering by the defect's spin, or by its hopping between equivalent distortions, is left out.", "Spin–orbit coupling is left out.", "In r²SCAN, the added resistivity at 1e20 per cm³ changes by 0.75% without the finest mesh of wavevectors, by relaxation times, and by 2.5% if the second neighbours' own force constants come from the strain alone.", "The pure crystal's own force constants and scattering rates were calculated once beforehand, in 138 core-hours, which the runs below leave out."]}, "run_times": ["r²SCAN relaxation in VASP, 2 runs (65 to 217 atoms): 721 to 1,724 s each on 32 vCPUs (AMD EPYC, Intel Xeon).", "r²SCAN relaxation in VASP (65 atoms): 147 s on 16 vCPUs (Intel Xeon).", "r²SCAN force constants in VASP (65 atoms): 1,555 s on 16 vCPUs (AMD EPYC).", "the change in the force constants, and the supercell's stability, 4 runs: 1 to 3 s each on 4 vCPUs (AMD EPYC).", "r²SCAN force constants in VASP, 4 runs (217 atoms): 2,176 to 2,524 s each on 32 vCPUs (AMD EPYC, Intel Xeon).", "the T-matrix, and the Boltzmann equation in phono3py, 3 runs: 299 to 475 s each on 16 vCPUs (AMD EPYC, Intel Xeon).", "the scattering's phase shifts, for any resonances, 3 runs: 66 to 79 s each on 16 vCPUs (AMD EPYC).", "HSE06 relaxation in VASP (65 atoms): 445 s on 16 vCPUs (AMD EPYC).", "HSE06 single point, with the orbitals' phases, in VASP (65 atoms): 164 s on 16 vCPUs (Intel Xeon).", "HSE06 force constants in VASP, 2 runs (65 atoms): 973 to 1,879 s each on 16 vCPUs (Intel Xeon).", "PBEsol relaxation in VASP (65 atoms): 101 s on 16 vCPUs (AMD EPYC).", "PBEsol force constants in VASP (65 atoms): 551 s on 16 vCPUs (Intel Xeon)."]}